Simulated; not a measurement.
{"property": "binding of a point defect to a dislocation", "host": "Ge", "host_structure": "diamond-cubic", "dislocation": "90° Shockley partial", "burgers_vector": "1/6⟨112⟩, 2.32 Å long", "line": "⟨110⟩", "glide_plane": "{111}", "form": "glide set, with the single-period reconstruction, which in r²SCAN lies 0.05 eV/Å above the lowest form found", "defect": "P in place of Ge", "series": ["Substitutes for Ge, and its vacancy, at the 90° Shockley partial (single period) in Ge, by defect", "P in place of Ge at the dislocations of Ge, by dislocation", "Substitutional P at the 90° Shockley partial (single period) in diamond-cubic elements, by host"], "definition": "The defect's energy in the perfect crystal less that at its best place found at the core, each over the same cell without it, so that a positive value means attraction. The defect is defined by the atoms added and removed, and may take any shape. The main value has the Fermi level at the middle of each method's own gap, and on each side the charge that HSE06 makes stable there, among those found. The cores' own bands keep their filling.", "cell": "A periodic cell of 576 atoms, 16.1 Å long along the line, has two straight dislocations of opposite sign, joined by a ribbon of intrinsic stacking fault. Each lies 20 Å from the nearest other, and the cell was strained to cancel its mean stress, except along the line. One dislocation takes the defect.", "method": "Plane-wave PAW DFT in our DFT code, at 0 K, with no vibrations or spin–orbit coupling. Every run has a cutoff of 330 eV (the middle of its fade, and below the program's default for many elements), with our DFT code's larger frozen core for Ge, and Gaussian smearing of 0.01 eV. r²SCAN relaxed the structures, at its own lattice. The values in HSE06 and a dielectric-dependent r²SCAN hybrid (5.6% exact exchange, which is 1/ε∞ in r²SCAN) are single points on those. Each supercell's energy follows our DFT code's search for lower electronic states, magnetic ones included. The reference is a perfect supercell of 576 atoms with the same length along the line. Forces are under 0.02 eV/Å, at the k-point (¼, ¼, ¼). Charged cells have Kumagai and Oba's correction, with r²SCAN's static permittivity (a mean of 17.7), and the two cells are aligned by the potential at the atoms farthest from the cores. A charge counts only where our own test finds its carriers bound to the defect, and not spread through the cell or along a core. A carrier that only a hybrid's own relaxation would trap is missed.", "search": "At the core the learned potential PET-MAD made 66 relaxations, from unlike sites and from random leaps. At each charge of the main search another learned potential relaxed 46 starts. DFT relaxed 18 structures: the lowest of those and some sites picked for their strain or bonding, and at other charges its own lowest and some with a bond opened. The perfect crystal was searched likewise, with 5 in DFT.", "known_errors": "This kind of calculation missed its small check against measurements. In Si, r²SCAN binds neutral O 44% and neutral B 90% more strongly than measured, and neutral Au 53% more weakly, though measurements average over sites. A weaker check of sites, mostly against images of nitride alloys, passed with 9 of 10: in eight cases in GaN, AlN and diamond (four from one experiment) r²SCAN puts the solute on the observed side of the core, as its size alone would, and in GaN it picks the dislocation that gathers more Al, but not the one that gathers more Mg. Binding energies in other hosts, and the charge levels, are unchecked. In 15 repeats, a cell with 1.8 times the atoms changed r²SCAN's binding by 0.025 eV (3%) on average, and by up to 0.08 eV (20%) for a charged dopant in GaAs. In 5, a longer line changed it by 0.016 eV (1%) on average. In 29 random cases, two searches from different seeds, one twice as wide and neither with exchanges of atoms, gave main values within 0.05 eV in 25. For a vacancy and an interstitial in SiC they differed by 0.6 and 0.7 eV (19 and 66%). In 6 cases the energy at some charge differed by over 0.1 eV, so the other charges and the levels are less sure. On 67 bindings in 14 semiconductors, r²SCAN in VASP differed by 0.024 eV (2%) on average, and at most by 0.18 eV (43%), for Cu in InP. That leaves out five in which VASP ended in another spin state, and those in which it gave no value. In 58 tests of r²SCAN, PBEsol and RPBE on small cells, these settings gave forces within 0.5% of those at 600 eV with the default cores.", "doubts": ["Some of these results are doubtful; see the notes after them."], "charge": {"at_the_core": -1, "in_the_perfect_crystal": 1}, "binding_energy_eV": {"r²SCAN": 0.48, "HSE06": 0.44, "dielectric-dependent r²SCAN hybrid": 0.46}, "agreement": "All find attraction. They span 0.04 eV, or 9% of their mean size.", "by_charge": {"+1": {"r²SCAN at the core": "4 Ge at 2.36–2.43 Å, 0.0 μB", "r²SCAN in the perfect crystal": "4 Ge at 2.43 Å, 0.0 μB", "binding_eV": {"r²SCAN": 0.39, "HSE06": 0.4}}, "0": {"r²SCAN at the core": "4 Ge at 2.37–2.74 Å, 1.0 μB", "r²SCAN in the perfect crystal": "leaves electrons in a band"}, "−1": {"r²SCAN at the core": "4 Ge at 2.37–2.88 Å, 0.0 μB", "r²SCAN in the perfect crystal": "3 Ge at 2.34 Å, 0.0 μB, and metastable, as freeing carriers to a band gains 1.23 eV"}, "−3": {"r²SCAN at the core": "leaves electrons in a band", "r²SCAN in the perfect crystal": "not calculated"}}, "charge_levels": {"about": "Transitions between the charges that count, in eV above the perfect crystal's valence edge, so with no shallow, hydrogen-like ones. HSE06 has only the charges that r²SCAN makes stable in or near its gap, at the core or in the crystal. The core's are given only within the window in which the clean core stays neutral, as judged by the clean array's bands and by opening a bond to trap two carriers.", "r²SCAN": {"crystal's_gap": 0.34, "in_the_perfect_crystal": "none found", "window": [0.02, 0.25], "at_the_core": {"+1/−1": 0.13}, "binding_eV_with_the_Fermi_level_at_the_window's_ends": [0.39, 0.63]}, "HSE06": {"crystal's_gap": 0.77, "in_the_perfect_crystal": "none found", "window": [0.04, 0.61], "at_the_core": {"+1/−1": 0.37}, "binding_eV_with_the_Fermi_level_at_the_window's_ends": [0.4, 0.89]}}, "by_place": {"about": "r²SCAN's binding at each unlike place that it relaxed, with the charge +1 there and in the perfect crystal. It leaves out 1 where the defect didn't hold that charge or the other dislocation changed, which may be lower.", "columns": ["x from the core's middle (Å)", "y", "the clean site's volume (% over the crystal's)", "nearest atoms", "binding (eV)"], "rows": [[-0.4, -4.0, -6.1, "4 Ge at 2.36–2.43 Å", 0.39], [-1.4, -3.1, -3.7, "4 Ge at 2.37–2.43 Å", 0.28], [1.8, -3.1, -3.5, "4 Ge at 2.36–2.43 Å", 0.27], [1.4, -0.8, -0.6, "4 Ge at 2.36–2.57 Å", 0.13], [10.1, 9.4, 0.1, "4 Ge at 2.42–2.44 Å", 0.0, "between the dislocations"], [-2.1, 0.2, 1.7, "4 Ge at 2.36–2.53 Å", -0.04], [0.8, 3.5, 7.0, "4 Ge at 2.43–2.56 Å", -0.28]]}, "structures_in_r²SCAN": {"about": "Of the main states. Atoms are given in Å from the guest, with z along the line, and at the core y normal to {111}. The crystal's nearest neighbours are 2.46 Å apart. A Löwdin charge depends on its basis, and suits only a comparison of the two places.", "clean_core": {"period_ang": 4.02, "in_8.03_ang_of_line": {"rings_of_3_4_5_or_7_atoms": {"5": 2, "7": 6}, "atoms_without_their_four_usual_neighbours": {}}, "shortest_and_longest_bonds_ang": {"Ge–Ge": [2.4, 2.56]}, "least_and_greatest_bond_angle_deg": [96, 134]}, "at_the_core": {"ang_from_the_core's_middle": 1.6, "side": "the extra half-plane's (compressed)", "clean_site's_Voronoi_volume_percent_over_the_crystal's": -0.6, "clean_site's_neighbours": {"Ge": 4}, "electron's_potential_energy_at_the_clean_site_over_the_far_atoms'_eV": 0.05, "nearest_atoms": "4 Ge at 2.37–2.88 Å", "ang_off_its_site": 0.32, "host_atoms_that_moved_over_0.3_bonds": 0, "Lowdin_charge_e": -0.06, "moment_added_to_the_cell_muB": 0.0, "charge_correction_eV": 0.04, "atoms": ["P 0.00 0.00 0.00", "Ge 0.99 0.86 1.97", "Ge 0.39 -2.33 -0.17", "Ge 1.17 0.90 -1.87", "Ge -2.36 0.04 1.65", "Ge -2.40 -0.01 -2.61", "Ge -3.41 0.87 -0.44", "Ge -1.86 -3.22 -0.30", "Ge -0.06 -0.03 -3.74", "Ge 0.55 3.33 1.80", "Ge 3.39 0.15 1.91", "Ge 1.49 -3.17 1.84", "Ge 0.59 3.34 -2.15", "Ge -0.23 -0.02 4.03", "Ge 3.50 0.15 -2.07", "Ge -2.92 -2.35 1.70", "Ge 1.50 -3.19 -2.18", "Ge -0.74 4.12 -0.20"]}, "in_the_perfect_crystal": {"nearest_atoms": "4 Ge at 2.43 Å", "ang_off_its_site": 0.0, "host_atoms_that_moved_over_0.3_bonds": 0, "Lowdin_charge_e": 0.07, "moment_added_to_the_cell_muB": 0.0, "charge_correction_eV": 0.04, "atoms": ["P 0.00 0.00 0.00", "Ge 0.00 2.43 0.00", "Ge -2.29 -0.81 0.00", "Ge 1.15 -0.81 -1.99", "Ge 1.15 -0.81 1.99", "Ge 1.15 -3.28 -1.99", "Ge 2.33 3.26 0.00", "Ge 3.48 0.01 -1.99", "Ge 1.15 -3.28 1.99", "Ge 3.48 0.01 1.99", "Ge -1.17 3.26 2.02", "Ge -1.17 3.26 -2.02", "Ge -3.46 0.01 -2.02", "Ge -3.46 0.01 2.02", "Ge -2.29 -3.28 0.00", "Ge -0.02 0.01 -4.01", "Ge -0.02 0.01 4.01"]}}, "notes_on_the_results": {"doubts": ["Our DFT code warned of gap_may_close in HSE06 and the dielectric-dependent r²SCAN hybrid."]}, "run_times": ["r²SCAN relaxation of the host alone in the dipole's cell, with a search for lower electronic states, in our DFT code (576 atoms): 386 s on 32 vCPUs (AMD EPYC).", "a search of a defect's sites and shapes, with the learned potential PET-MAD, 2 runs (576 atoms): 132 to 237 s each on 16 vCPUs (AMD EPYC, Intel Xeon).", "r²SCAN relaxation of the defect in the dipole's cell, with a search for lower electronic states, in our DFT code, 18 runs (576 atoms): 28 to 61 s each on one H100.", "relaxations with a learned potential, and not DFT, 7 runs (576 atoms): 3 to 10 s each on one shared H100.", "HSE06 single point of the defect in the dipole's cell, with a search for lower electronic states, in our DFT code, 2 runs (576 atoms): 49 to 53 s each on one H100.", "HSE06 single point of the host alone in the dipole's cell, with a search for lower electronic states, in our DFT code (576 atoms): 48 s on one H200.", "r²SCAN relaxation of carriers that the clean core traps, in the dipole's cell, with a search for lower electronic states, in our DFT code, 2 runs (576 atoms): 402 to 1,248 s each on 32 vCPUs (AMD EPYC).", "dielectric-dependent r²SCAN hybrid single point of the defect in the dipole's cell, with a search for lower electronic states, in our DFT code (576 atoms): 65 s on one H100.", "dielectric-dependent r²SCAN hybrid single point of the host alone in the dipole's cell, with a search for lower electronic states, in our DFT code (576 atoms): 57 s on one H200.", "r²SCAN relaxation of the host alone in the perfect supercell, with a search for lower electronic states, in our DFT code (576 atoms): 359 s on 32 vCPUs (AMD EPYC).", "r²SCAN relaxation of the defect in the perfect supercell, with a search for lower electronic states, in our DFT code, 5 runs (576 atoms): 346 to 1,069 s each on 32 vCPUs (AMD EPYC).", "HSE06 single point of the defect in the perfect supercell, with a search for lower electronic states, in our DFT code (576 atoms): 54 s on one H100.", "HSE06 single point of the host alone in the perfect supercell, with a search for lower electronic states, in our DFT code (576 atoms): 46 s on one H200.", "dielectric-dependent r²SCAN hybrid single point of the defect in the perfect supercell, with a search for lower electronic states, in our DFT code (576 atoms): 58 s on one H200.", "dielectric-dependent r²SCAN hybrid single point of the host alone in the perfect supercell, with a search for lower electronic states, in our DFT code (576 atoms): 62 s on one H200."]}